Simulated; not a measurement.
{"formula": "Sr3Zn3In2", "space_group": "Cmcm", "property": "Bader charges", "method": {"name": "r²SCAN, with Bader's analysis of the density", "program": "our DFT code", "known_error": "In our tests on over 100 crystals, our DFT code's and VASP's mean charges of an element differed by 0.01 e in the median, and by about 0.3 e at most, in perchlorates, where our DFT code's match a calculation with all the electrons."}, "notes": ["Sites are numbered by element in the order of the structure's list, and are given only where an element's atoms differ by 0.05 e or more.", "A Bader charge is not an oxidation state: in a salt it's usually smaller, and in an alloy it also counts how the atoms share the space.", "Our own script averages the atoms' charges, and gives any maximum of the density on a bond between two like atoms of a non-metal or metalloid to those atoms.", "Electrons between the atoms, as in an electride, count as an atom's unless the density has a maximum there."], "structure": {"cell": {"a": 4.647, "b": 12.007, "c": 15.997}, "sites": [["Sr", "4c", 0, 0.1385, 0.25], ["Sr", "8f", 0, 0.422, 0.1106], ["Zn", "4c", 0, 0.8447, 0.25], ["Zn", "8f", 0, 0.1045, 0.0324], ["In", "8f", 0, 0.2874, 0.5853]], "relaxed_in": "r²SCAN", "starting_structure": "a calculated one from the Alexandria database"}, "values": {"mean_charges_e": {"Sr": 1.3, "Zn": -0.81, "In": -0.73}, "charges_of_unlike_sites_e": {"Zn1": -1.21, "Zn2": -0.61}, "mean_basin_volumes_Å3": {"Sr": 22.1, "Zn": 29.6, "In": 33.9}}, "ground_state": {"method": "r²SCAN", "program": "our DFT code", "energy_above_hull_meV_per_atom": 40, "magnetic_order": "none"}, "run_times": {"this_property": ["Our DFT code, r²SCAN single point with Bader charges (16 atoms, 192 k-points): 36 s on 16 vCPUs (Intel Xeon)."]}}